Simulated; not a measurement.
{"formula": "Ca3La2Si4", "space_group": "P2_1/c", "property": "Bader charges", "method": {"name": "r²SCAN, with Bader's analysis of the density", "program": "our DFT code", "known_error": "In our tests on over 100 crystals, our DFT code's and VASP's mean charges of an element differed by 0.01 e in the median, and by about 0.3 e at most, in perchlorates, where our DFT code's match a calculation with all the electrons."}, "notes": ["A Bader charge is not an oxidation state: in a salt it's usually smaller, and in an alloy it also counts how the atoms share the space.", "Our own script averages the atoms' charges, and gives any maximum of the density on a bond between two like atoms of a non-metal or metalloid to those atoms."], "caution": "The crystal's structure or ground state is in some doubt; see the notes after the results.", "structure": {"cell": {"a": 8.017, "b": 8.001, "c": 7.623, "beta": 105.13}, "sites": [["Ca", "2a", 0, 0, 0], ["Ca", "4e", 0.257, 0.1812, 0.7481], ["La", "4e", 0.2985, 0.6876, 0.9084], ["Si", "4e", 0.0098, 0.6088, 0.114], ["Si", "4e", 0.4238, 0.0248, 0.1175]], "relaxed_in": "r²SCAN", "starting_structure": "a calculated one from the Alexandria database"}, "values": {"mean_charges_e": {"Ca": 1.33, "La": 1.42, "Si": -1.71}, "mean_basin_volumes_Å3": {"Ca": 14.7, "La": 25.9, "Si": 35.0}}, "ground_state": {"method": "r²SCAN", "program": "our DFT code", "energy_above_hull_meV_per_atom": 6, "magnetic_order": "none"}, "notes_on_the_results": {"notes": ["The remaining notes are on the crystal's structure and ground state.", "The crystal lies 6 meV per atom above another structure of this formula, one built by analogy with a form of Pr₂Sc₃Si₄, in space group Pnma.", "In r²SCAN, a gap as narrow as this crystal's is often half the real one, or less."]}, "run_times": {"this_property": ["Our DFT code, r²SCAN single point with Bader charges (18 atoms, 90 k-points): 14 s on 16 vCPUs (AMD EPYC)."]}}